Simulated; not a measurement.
{"formula": "CaPt3Al6", "space_group": "P2_1/m", "property": "electric field gradients and quadrupole couplings", "method": {"name": "r²SCAN", "program": "dft", "known_error": "These runs use's own PAW data, which differ from the ground state's."}, "notes": ["The gradients are for atoms at rest. Vzz is the tensor's principal value of largest size. A coupling is the size of eQVzz/h, for the isotope's tabulated quadrupole moment Q (Stone, IAEA, INDC(NDS)-0833, 2021). A site's number counts its element's sites in the structure's order.", "Spin–orbit coupling is left out, which can move the gradients at and beside Pt. In our tests it moved some heavy elements' by next to nothing, and Bi's in Bi₂Se₃ by over half."], "caution": "Some of these results are doubtful; see the notes after them.", "values": {"sites": {"Ca": {"Vzz_1e21_V_per_m2": -1.21, "asymmetry": 0.84, "isotope": "43Ca", "quadrupole_coupling_size_MHz": 1.19, "highest_NQR_line_MHz": 0.236}, "Pt1": {"Vzz_1e21_V_per_m2": 15.0, "asymmetry": 0.08, "Vzz_axis": "at 41° to its shortest bond (to Al)"}, "Pt2": {"Vzz_1e21_V_per_m2": 16.0, "asymmetry": 0.9, "Vzz_axis": "at 73° to its shortest bond (to Al)"}, "Pt3": {"Vzz_1e21_V_per_m2": 10.5, "asymmetry": 0.25, "Vzz_axis": "towards a neighbouring Al"}, "Al1": {"Vzz_1e21_V_per_m2": 6.27, "asymmetry": 0.19, "isotope": "27Al", "quadrupole_coupling_size_MHz": 22.2, "highest_NQR_line_MHz": 6.62}, "Al2": {"Vzz_1e21_V_per_m2": -0.79, "asymmetry": 0.73, "isotope": "27Al", "quadrupole_coupling_size_MHz": 2.78, "highest_NQR_line_MHz": 0.769}, "Al3": {"Vzz_1e21_V_per_m2": 2.03, "asymmetry": 0.57, "isotope": "27Al", "quadrupole_coupling_size_MHz": 7.21, "highest_NQR_line_MHz": 2.05}, "Al4": {"Vzz_1e21_V_per_m2": 0.47, "asymmetry": 0.18, "isotope": "27Al", "quadrupole_coupling_size_MHz": 1.68, "highest_NQR_line_MHz": 0.499}, "Al5": {"Vzz_1e21_V_per_m2": 5.31, "asymmetry": 0.12, "isotope": "27Al", "quadrupole_coupling_size_MHz": 18.8, "highest_NQR_line_MHz": 5.63}, "Al6": {"Vzz_1e21_V_per_m2": 2.82, "asymmetry": 0.37, "isotope": "27Al", "quadrupole_coupling_size_MHz": 10.0, "highest_NQR_line_MHz": 2.93}}}, "structure": {"cell": {"a": 8.397, "b": 4.27, "c": 9.788, "beta": 93.41}, "sites": [["Ca", "2e", 0.0467, 0.25, 0.3073], ["Pt", "2e", 0.1684, 0.25, 0.876], ["Pt", "2e", 0.3774, 0.25, 0.1533], ["Pt", "2e", 0.7212, 0.25, 0.4845], ["Al", "2e", 0.2081, 0.25, 0.624], ["Al", "2e", 0.4248, 0.25, 0.42], ["Al", "2e", 0.4681, 0.25, 0.9147], ["Al", "2e", 0.6834, 0.25, 0.2176], ["Al", "2e", 0.6992, 0.25, 0.7338], ["Al", "2e", 0.8852, 0.25, 0.979]], "relaxed_in": "r²SCAN", "starting_structure": "a calculated one from the Alexandria database"}, "ground_state": {"method": "r²SCAN", "program": "dft", "energy_above_hull_meV_per_atom": 67, "magnetic_order": "none"}, "notes_on_the_results": {"notes": ["By Löwdin's projections in the DFT code, Pt1's d orbitals hold 9.03 electrons, and dxy + dx²−y² − (dxz + dyz)/2 − dz² is −0.05, with z along the axis of Vzz; Pt2's d orbitals hold 9.00 electrons, and dxy + dx²−y² − (dxz + dyz)/2 − dz² is −0.03, with z along the axis of Vzz; Pt3's d orbitals hold 9.01 electrons, and dxy + dx²−y² − (dxz + dyz)/2 − dz² is −0.06, with z along the axis of Vzz. These counts move charge from anions to cations, so they compare only between sites with like neighbours, and to about 0.03 electron. A positive imbalance makes Vzz more positive, but uneven p orbitals, which aren't counted, often outweigh it.", "The gradient at Pt1, Pt2 and Pt3 is what is left of large parts that cancel.", "At Ca, Al1, Al2, Al3, Al4, Al5 and Al6, a coarser mesh of k-points may change the gradient by up to a quarter, or by 0.04 × 10²¹ V/m² where it is small.", "We haven't compared a gradient at Pt1, Pt2 and Pt3 with measurement, so the known error doesn't cover it.", "Where the asymmetry is near 1, Vzz's sign and axis say little."]}, "run_times": {"this_property": ["r²SCAN single point with electric field gradients (20 atoms, 540 k-points): 4.7 min on 4 vCPUs (Intel Xeon).", "r²SCAN single point with electric field gradients on a coarser k-mesh as a check (20 atoms, 270 k-points): 66 s on 4 vCPUs (Intel Xeon).", "r²SCAN single point (20 atoms, 270 k-points): 17 s on 16 vCPUs (AMD EPYC).", "Together these used 28 vCPU-minutes."]}}